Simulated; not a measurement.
{"formula": "Ca2MnPd9", "space_group": "P4/mmm", "property": "magnetic ground state among collinear orders", "method": {"name": "r²SCAN", "program": "dft", "known_error": "On metals of V to Ni other than oxides and halides in our tests, it told rightly whether a magnet has a net moment or is an antiferromagnet in 82 of 96, made strong magnets' net moments 14% too large on average, and gave moments to 13 of 22 that have no magnetic order. Its competing phases and elements may have used any of our builds. Put on one zero, their energies agreed within 0.13 meV per atom in nine of ten, but about one magnetic run in fifty ended in another state."}, "notes": ["The moments are spins alone, and a site's is that within a sphere whose radius is about 0.4 of its atom's shortest bond.", "A label such as Pd1 counts that element's sites, in the structure's order.", "Moments that are too large can reverse the polarisation's sign, as they do in iron.", "In our tests r²SCAN made most magnetic metals' net moments too large, a few by over half. A weak moment can be several times too large, and even a large one may not be real."], "caution": "Some of these results are doubtful; see the notes after them.", "structure": {"cell": {"a": 4.035, "c": 12.049}, "sites": [["Ca", "2g", 0, 0, 0.3281], ["Mn", "1a", 0, 0, 0], ["Pd", "1c", 0.5, 0.5, 0], ["Pd", "2e", 0, 0.5, 0.5], ["Pd", "2h", 0.5, 0.5, 0.3271], ["Pd", "4i", 0, 0.5, 0.1526]], "relaxed_in": "r²SCAN", "starting_structure": "a calculated one from the Alexandria database"}, "values": {"magnetic_order": "ferromagnetic", "kind_of_order_is_decided_in_this_method": true, "net_moment_μB_per_formula_unit": 5.19, "magnetisation_T": 0.31, "site_moments_μB": {"Mn": 4.19, "Pd1": 0.2, "Pd3": 0.03, "Pd4": 0.15}, "spin_polarisation_at_fermi_level_percent": -23, "list_of_orders": [{"order": "parallel spins", "energy_meV_per_magnetic_atom": 0}, {"order": "spins opposed in 1/4 of the Mn–Mn pairs at 4.03 Å and none at 12.05 Å", "energy_meV_per_magnetic_atom": 4.4}, {"order": "spins opposed in none of the Mn–Mn pairs at 4.03 Å and all at 12.05 Å", "energy_meV_per_magnetic_atom": 5.8}, {"order": "spins opposed in half of the Mn–Mn pairs at 4.03 Å and all at 12.05 Å", "energy_meV_per_magnetic_atom": 15.4}, {"order": "spins opposed in all of the Mn–Mn pairs at 4.03 Å and none at 12.05 Å", "energy_meV_per_magnetic_atom": 29}]}, "ground_state": {"method": "r²SCAN", "program": "dft", "energy_above_hull_meV_per_atom": 44}, "notes_on_the_results": {"notes": ["By their coarse meshes of k-points, the list's energies can be several meV off.", "The polarisation is averaged over about 0.1 eV, and is negative since it favours the minority spin.", "This is the lowest state found from seven collinear starts. The list's distances and energies, per Mn, are from rougher runs with fewer k-points, on the structure relaxed from parallel spins. With the full k-points, and relaxed only where that promised a gain, the best other state of short period (spins opposed in none of the pairs at 4.03 Å and all at 12.05 Å) lies 6.7 meV per Mn higher. An order that turns over less often, as with two layers up and two down, or unevenly, as with one spin in four, lies closer to parallel spins, at +4.3 meV per Mn with the full k-points, but isn't counted as the best other state. The list leaves out further states, from +18.6 up."]}}